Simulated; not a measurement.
{"formula": "Ca2Zn7Al", "space_group": "P-4m2", "property": "Bader charges", "method": {"name": "r²SCAN, with Bader's analysis of the density", "program": "our DFT code", "known_error": "In our tests on over 100 crystals, our DFT code's and VASP's mean charges of an element differed by 0.01 e in the median, and by about 0.3 e at most, in perchlorates, where our DFT code's match a calculation with all the electrons."}, "notes": ["Sites are numbered by element in the order of the structure's list, and are given only where an element's atoms differ by 0.05 e or more.", "A Bader charge is not an oxidation state: in a salt it's usually smaller, and in an alloy it also counts how the atoms share the space.", "Our own script averages the atoms' charges, and gives any maximum of the density on a bond between two like atoms of a non-metal or metalloid to those atoms.", "Electrons between the atoms, as in an electride, count as an atom's unless the density has a maximum there."], "values": {"mean_charges_e": {"Ca": 1.4, "Zn": -0.51, "Al": 0.79}, "charges_of_unlike_sites_e": {"Zn1": -0.24, "Zn2": -0.23, "Zn3": -0.3, "Zn4": -0.94, "Zn5": -0.47}, "mean_basin_volumes_Å3": {"Ca": 14.5, "Zn": 20.3, "Al": 15.0}}, "structure": {"cell": {"a": 4.166, "c": 10.736}, "sites": [["Ca", "2g", 0, 0.5, 0.2474], ["Zn", "1a", 0, 0, 0], ["Zn", "1b", 0.5, 0.5, 0], ["Zn", "1c", 0.5, 0.5, 0.5], ["Zn", "2g", 0, 0.5, 0.6382], ["Zn", "2g", 0, 0.5, 0.8677], ["Al", "1d", 0, 0, 0.5]], "relaxed_in": "r²SCAN", "starting_structure": "a calculated one from the Alexandria database"}, "ground_state": {"method": "r²SCAN", "program": "our DFT code", "energy_above_hull_meV_per_atom": 19, "magnetic_order": "none"}, "run_times": {"this_property": ["Our DFT code, r²SCAN single point with Bader charges (10 atoms, 486 k-points): 33 s on 4 vCPUs (AMD EPYC)."]}}